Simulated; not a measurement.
{"formula": "Cu5Al3", "space_group": "Cmmm", "property": "Bader charges", "method": {"name": "r²SCAN, with Bader's analysis of the density", "program": "our DFT code", "known_error": "In our tests on over 100 crystals, our DFT code's and VASP's mean charges of an element differed by 0.01 e in the median, and by about 0.3 e at most, in perchlorates, where our DFT code's match a calculation with all the electrons."}, "notes": ["Sites are numbered by element in the order of the structure's list, and are given only where an element's atoms differ by 0.05 e or more.", "A Bader charge is not an oxidation state: in a salt it's usually smaller, and in an alloy it also counts how the atoms share the space.", "Our own script averages the atoms' charges, and gives any maximum of the density on a bond between two like atoms of a non-metal or metalloid to those atoms.", "Electrons between the atoms, as in an electride, count as an atom's unless the density has a maximum there."], "values": {"mean_charges_e": {"Cu": -0.95, "Al": 1.58}, "charges_of_unlike_sites_e": {"Cu1": -0.16, "Cu2": -1.1, "Cu3": -1.19, "Al1": 1.62, "Al2": 1.56}, "mean_basin_volumes_Å3": {"Cu": 15.5, "Al": 7.4}}, "structure": {"cell": {"a": 5.983, "b": 8.163, "c": 4.083}, "sites": [["Cu", "2a", 0, 0, 0], ["Cu", "4e", 0.25, 0.25, 0], ["Cu", "4h", 0.2666, 0, 0.5], ["Al", "2b", 0.5, 0, 0], ["Al", "4j", 0, 0.2361, 0.5]], "relaxed_in": "r²SCAN", "starting_structure": "a calculated one from the Alexandria database"}, "ground_state": {"method": "r²SCAN", "program": "our DFT code", "energy_above_hull_meV_per_atom": 12, "magnetic_order": "none"}, "run_times": {"this_property": ["Our DFT code, r²SCAN single point with Bader charges (8 atoms, 864 k-points): 27 s on 4 vCPUs (AMD EPYC)."]}}